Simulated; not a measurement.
{"formula": "CaBiO3", "space_group": "R3", "property": "quasiparticle band gap", "method": {"name": "G₀W₀ from r²SCAN, without phonons or spin–orbit coupling, but for the values that name the coupling", "program": "dft", "known_error": "In our tests on nine simple compounds of Tl, Pb or Bi, G₀W₀ from r²SCAN was 0.3 eV too wide on average with spin–orbit coupling."}, "notes": ["For the gap with spin–orbit coupling, each band edge is moved as the coupling moves it in r²SCAN.", "Excitons absorb light below this gap: by some tens of meV in a covalent semiconductor, by up to several tenths of an eV in an oxide, and by 1 to 4 eV where molecular ions or separate groups, such as NO₂⁻ or VO₄³⁻, hold them.", "The DFT code gives the quasiparticle levels, and our own scripts extrapolate them in plane waves and k-points and interpolate them onto a denser mesh of k-points.", "Coordinates of k are in the reciprocal axes of the conventional cell."], "caution": "The crystal's structure or ground state is in some doubt; see the notes after the results.", "structure": {"cell": {"a": 5.853, "c": 15.031}, "sites": [["Ca", "3a", 0, 0, 0], ["Ca", "3a", 0, 0, 0.2766], ["Bi", "3a", 0, 0, 0.4905], ["Bi", "3a", 0, 0, 0.78], ["O", "9b", 0.0572, 0.7138, 0.5566], ["O", "9b", 0.0695, 0.3779, 0.0656]], "relaxed_in": "r²SCAN", "starting_structure": "a calculated one from the Open Quantum Materials Database"}, "values": {"band_gap_eV": 3.22, "gap_type": "indirect", "valence_top_at": "zone-boundary point k = (0, 0, 1.5)", "conduction_bottom_at": "Γ", "least_direct_gap_eV": 3.49, "least_direct_gap_at": "zone-boundary point k = (0, 0.5, 1)", "numerical_error_eV": 0.1, "quasiparticle_weight_at_valence_top": 0.75, "quasiparticle_weight_at_conduction_bottom": 0.77, "gap_between_the_same_states_in_r²SCAN_eV": 2.02, "gap_between_the_same_states_with_bare_exchange_eV": 9.1, "band_gap_with_spin_orbit_eV": 3.21, "least_direct_gap_with_spin_orbit_eV": 3.48}, "ground_state": {"method": "r²SCAN", "program": "dft", "energy_above_hull_meV_per_atom": 12, "band_gap_eV": 2.02, "band_gap_with_spin_orbit_eV": 2.01, "magnetic_order": "none"}, "notes_on_the_results": {"notes": ["On 50 k-points, with the screening and the empty bands cut off at 100 eV, G₀W₀'s gap is an unconverged 3.20 eV. Extrapolating the mesh, from 16 and 50 points, changes that by −0.01 eV. Extrapolating the basis, by runs with harder PAW files and cutoffs of up to 260 eV on a coarser mesh, and by a remainder that is fitted to higher cutoffs in small cells, changes it by +0.03 eV. The numerical error is about ±0.10 eV, mostly from carrying the basis's effect from the coarser mesh to the edge states.", "Spin–orbit coupling changes r²SCAN's gap by under 0.02 eV.", "The remaining notes are on the crystal's structure and ground state.", "Another structure of this formula, one from OQMD in space group R3 too but with its atoms arranged differently, lies 12 meV per atom below the crystal."]}, "run_times": {"this_property": ["G₀W₀@r²SCAN quasiparticle energies with their ground state, 5 runs (10 atoms): from 6 s (4 k-points, 381 bands, 100 eV screening cutoff) to 24 s (4 k-points, 1,466 bands, 260 eV screening cutoff) on 4 vCPUs (Intel Xeon), summing to 68 s.", "G₀W₀@r²SCAN quasiparticle energies with their ground state (10 atoms, 50 k-points, 381 bands, 100 eV screening cutoff): 15 s on 16 vCPUs (Intel Xeon).", "r²SCAN single point with band energies, 2 runs (10 atoms, 4×4×4 k-mesh): 5 s (bands at 1 k-point) and 7 s (bands at 10 k-points) on 4 vCPUs (Intel Xeon).", "r²SCAN+SOC single point with band energies (10 atoms, 4×4×4 k-mesh, with a search for the band edges over many further k-points): 15 s on 16 vCPUs (Intel Xeon).", "Together these used 13 vCPU-minutes."]}}